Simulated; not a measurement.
{"formula": "CsCl", "space_group": "Pm-3m", "property": "the elastic constants, and the bulk, shear and Young's moduli", "method": {"name": "small strains, starting from the crystal as relaxed in LAK", "program": "VASP 6.6.1", "run_in": "LAK", "as_run": ["VASP strained the relaxed crystal, in LAK."], "in_general": "The cell is strained slightly along each independent direction, its atoms are relaxed, and the elastic constants are read from the stresses, in the ground state's own method and magnetic order. The moduli are Hill's means for a dense polycrystal at 0 K. They say how a perfect crystal gives at first, and nothing of when it yields or breaks. Our DFT code, VASP or ABINIT gives the forces and stresses, and our own scripts fit the constants to them. Outside our DFT code they also relax the atoms, and they correct VASP's stress for its cutoff."}, "notes": ["VASP strained the relaxed crystal, in LAK."], "values": {"bulk_modulus_in_GPa": 23, "shear_modulus_in_GPa": 12, "Young's_modulus_in_GPa": 31}, "structure": {"cell": {"a": 4.133}, "sites": [["Cs", "1a", 0, 0, 0], ["Cl", "1b", 0.5, 0.5, 0.5]], "relaxed_in": "LAK", "starting_structure": "a measured one from the Crystallography Open Database"}, "notes_on_the_results": {"notes": ["Elastic constants in GPa (atoms relaxed under strains of about 1%): C₁₁ = 41.8, C₁₂ = 13.5, C₄₄ = 10.7.", "A polycrystal, by Hill's mean: bulk modulus 22.9 GPa, shear modulus 12.0 GPa, Young's modulus 30.6 GPa, Poisson's ratio 0.28."]}, "run_times": {"this_calculation": ["The learned potential PET-OMat, finite-difference Hessian to precondition DFT's relaxation, 2 runs (2 atoms): 1 s each on 4 vCPUs (AMD EPYC).", "VASP, LAK relaxation in a fixed cell for the elastic constants, 2 runs (2 atoms, 256 k-points, 1 step): 33 to 34 s each on 4 vCPUs (AMD EPYC).", "Together these used 4.6 vCPU-minutes."]}}